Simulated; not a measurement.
{"formula": "CaYb2O4", "space_group": "Pnma", "property": "magnetic ground state among collinear orders", "method": {"name": "r²SCAN", "program": "dft", "known_error": "On compounds of Ce, Yb and the actinides in our tests, it told rightly whether a magnet has a net moment or is an antiferromagnet in 29 of 41, and gave moments to 30 of 43 that have no magnetic order. Its competing phases and elements may have used any of our builds. Put on one zero, their energies agreed within 0.13 meV per atom in nine of ten, but about one magnetic run in fifty ended in another state."}, "notes": ["The moments are spins alone, and a site's is that within a sphere whose radius is about 0.4 of its atom's shortest bond.", "A label such as Yb1 counts that element's sites, in the structure's order.", "The values with spin–orbit coupling rest on a further run, with no atom moved and the spins started along c. All the others leave it out.", "r²SCAN binds trivalent Yb too weakly, by about 0.6 eV for each Yb atom beyond its usual error, and divalent YbCl₂ by 0.4, in our tests against measurement. It also puts Yb's filled 4f levels too high, which narrows the gap of a compound of divalent Yb or closes it.", "Beside the open 4f shell of trivalent Ce, Eu or Yb, the gap in r²SCAN usually opens at the 4f levels, and was 4 to 8 times too narrow in our tests on five oxides.", "With spin–orbit coupling a gap in r²SCAN is usually too narrow, so it needn't be nearer the real one than the gap without."], "caution": "Some of these results are doubtful; see the notes after them.", "structure": {"cell": {"a": 9.685, "b": 3.311, "c": 11.54}, "sites": [["Ca", "4c", 0.2458, 0.25, 0.1474], ["Yb", "4c", 0.082, 0.25, 0.3878], ["Yb", "4c", 0.0749, 0.25, 0.8886], ["O", "4c", 0.0753, 0.25, 0.5815], ["O", "4c", 0.2835, 0.25, 0.816], ["O", "4c", 0.3648, 0.25, 0.518], ["O", "4c", 0.5011, 0.25, 0.2891]], "relaxed_in": "r²SCAN", "starting_structure": "a measured one from the Crystallography Open Database"}, "values": {"magnetic_order": "ferromagnetic", "kind_of_order_is_decided_in_this_method": false, "net_moment_μB_per_formula_unit": 2.0, "magnetisation_T": 0.25, "site_moments_μB": {"Yb1": 0.91, "Yb2": 0.93, "O1": 0.04, "O3": 0.04, "O4": 0.04}, "with_spin_orbit": {"sizes_of_spin_moments_μB": {"Yb": 0.85}, "net_spin_moment_μB_per_formula_unit": 1.83}, "without_it_on_the_same_k_points": {"sizes_of_spin_moments_μB": {"Yb": 0.92}, "net_spin_moment_μB_per_formula_unit": 2.0}, "list_of_orders": [{"order": "parallel spins", "energy_meV_per_magnetic_atom": 0}, {"order": "spins opposed in none of the Yb1–Yb1 pairs at 3.31 Å, all of the Yb2–Yb2 pairs at 3.38 Å and all of the Yb1–Yb1 pairs at 3.46 Å", "energy_meV_per_magnetic_atom": 0.2}, {"order": "spins opposed in none of the Yb1–Yb1 pairs at 3.31 Å, half of the Yb2–Yb2 pairs at 3.38 Å and none of the Yb1–Yb1 pairs at 3.46 Å", "energy_meV_per_magnetic_atom": 0.2}, {"order": "spins opposed in all of the Yb1–Yb1 pairs at 3.31 Å, half of the Yb2–Yb2 pairs at 3.38 Å and half of the Yb1–Yb1 pairs at 3.46 Å", "energy_meV_per_magnetic_atom": 0.9}]}, "ground_state": {"method": "r²SCAN", "program": "dft", "energy_above_hull_meV_per_atom": 40}, "notes_on_the_results": {"notes": ["By their coarse meshes of k-points, the list's energies can be several meV off.", "The lowest orders that were compared lie within 1 meV per magnetic atom of each other, so in this method the crystal would order only below about 10 K, if at all, unless other pairs of spins couple more strongly.", "The magnetic order is undecided, since the lowest states are too close to rank with confidence. One of them has a net moment of 0.5 μB per formula unit, and the values are for another.", "This is the lowest state found from 53 collinear starts. The list's distances and energies, per Yb, are from rougher runs with fewer k-points, on the structure relaxed from parallel spins. With the full k-points, and relaxed only where that promised a gain, the best other state lies 0.2 meV per Yb higher. In the rougher runs, an opposed order at +0.9 meV per Yb has a gap in r²SCAN that is 0.21 eV wider than parallel spins'. The list leaves out further states, from +0.2 up.", "The ground state's band edges weren't searched for again with spin–orbit coupling, so its gap with that may be too wide."]}}